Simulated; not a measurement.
{"formula": "SnVTe4", "space_group": "C2/m", "property": "Bader charges", "method": {"name": "r²SCAN+rVV10, with Bader's analysis of the density", "program": "our DFT code", "known_error": "In our tests on over 100 crystals, our DFT code's and VASP's mean charges of an element differed by 0.01 e in the median, and by about 0.3 e at most, in perchlorates, where our DFT code's match a calculation with all the electrons."}, "notes": ["A Bader charge is not an oxidation state: in a salt it's usually smaller, and in an alloy it also counts how the atoms share the space.", "Our own script averages the atoms' charges, and gives any maximum of the density on a bond between two like atoms of a non-metal or metalloid to those atoms.", "Electrons between the atoms, as in an electride, count as an atom's unless the density has a maximum there.", "The values leave out spin–orbit coupling.", "The remaining notes are on the crystal's structure and ground state.", "r²SCAN+rVV10 can give a metal moments that are too large, or that the real one lacks, and can choose the wrong order."], "values": {"mean_charges_e": {"Sn": 0.8, "V": 1.16, "Te": -0.49}, "mean_basin_volumes_Å3": {"Sn": 20.8, "V": 11.8, "Te": 35.8}}, "structure": {"cell": {"a": 13.092, "b": 3.78, "c": 7.239, "beta": 100.79}, "sites": [["Sn", "2a", 0, 0, 0], ["V", "2d", 0, 0.5, 0.5], ["Te", "4i", 0.1252, 0, 0.3814], ["Te", "4i", 0.3671, 0, 0.1603]], "relaxed_in": "r²SCAN+rVV10", "starting_structure": "a calculated one from the Alexandria database"}, "ground_state": {"method": "r²SCAN+rVV10", "program": "our DFT code", "energy_above_hull_meV_per_atom": 92, "magnetic_order": "antiferromagnetic"}, "run_times": {"this_property": ["Our DFT code, r²SCAN+rVV10 single point with Bader charges (12 atoms, 300 k-points, spin-polarised): 2.2 min on 16 vCPUs (Intel Xeon)."]}}